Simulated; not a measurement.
{"formula": "MgThUO6", "space_group": "P-31c", "property": "Bader charges", "method": {"name": "r²SCAN, with Bader's analysis of the density", "program": "our DFT code", "known_error": "In our tests on over 100 crystals, our DFT code's and VASP's mean charges of an element differed by 0.01 e in the median, and by about 0.3 e at most, in perchlorates, where our DFT code's match a calculation with all the electrons."}, "notes": ["A Bader charge is not an oxidation state: in a salt it's usually smaller, and in an alloy it also counts how the atoms share the space.", "Our own script averages the atoms' charges, and gives any maximum of the density on a bond between two like atoms of a non-metal or metalloid to those atoms.", "The values leave out spin–orbit coupling.", "The remaining notes are on the crystal's structure and ground state.", "Where empty 5f levels set the gap, that in r²SCAN can be far narrower than a hybrid functional's, and we haven't tested it against measurement.", "With spin–orbit coupling a gap in r²SCAN is usually too narrow, so it needn't be nearer the real one than the gap without."], "structure": {"cell": {"a": 5.415, "c": 10.052}, "sites": [["Mg", "2c", "1/3", "2/3", 0.25], ["Th", "2b", 0, 0, 0], ["U", "2d", "2/3", "1/3", 0.25], ["O", "12i", 0.0029, 0.351, 0.6379]], "relaxed_in": "r²SCAN", "starting_structure": "a calculated one from the Alexandria database"}, "values": {"mean_charges_e": {"Mg": 1.76, "Th": 2.86, "U": 2.98, "O": -1.27}, "mean_basin_volumes_Å3": {"Mg": 4.7, "Th": 18.6, "U": 14.1, "O": 15.1}}, "ground_state": {"method": "r²SCAN", "program": "our DFT code", "energy_above_hull_meV_per_atom": 77, "magnetic_order": "none"}, "run_times": {"this_property": ["Our DFT code, r²SCAN single point with Bader charges (18 atoms, 196 k-points): 37 s on 4 vCPUs (Intel Xeon)."]}}